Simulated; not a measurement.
{"material": "amorphous SiO₂/largely crystalline HfO₂ with an oxide layer of 75% La and 25% Rb", "family": "dipole layers between amorphous silica and largely crystalline hafnia", "design": {"dopant": "Rb", "codopant": "La", "share": 75}, "added_cations_1e14_per_cm2": {"La": 5.44, "Rb": 1.81}, "method": "Learned potentials made this structure. NEP89 quenched the two films, and PET-MAD relaxed them, and then, with every mass set to 25 u, melted the middle of the stack at 5000 K, held it at 3200 K for 4.5 ps, cooled it to 1400 K in 9 ps and then to 100 K, and relaxed it. r²SCAN at 500 eV (PAW, Γ point, dipole correction) then relaxed it for up to 12 steps, towards 0.12 eV/Å. Atoms tagged 0 stayed where the potentials put them, and those tagged 2 moved as one body. The undoped stacks' and crystalline oxides' values were calculated beforehand in the DFT code, with the same PAW files. A threshold shift is the vacuum step of a blank, which is the same stack with a layer of HfO₂, less this stack's.", "check_against_measurements": "This method missed its check: for six elements, differences between mean shifts were 0.32 V off, where 0.25 was allowed and predicting no change gives 0.44. That supports a large change's direction, and not its size. The other quantities are unchecked. No measured shift was compared for Rb.", "limits": "There is no silicon channel, gate metal or fixed charge, and the layer was put at the interface by hand. The potentials have no explicit long-range electrostatics. PET-MAD's energies favour large dipoles more than r²SCAN's do, so it probably exaggerates differences between layers. The slab's free faces can set its gap. The melt's height is fixed by an assumed volume for each oxide, which the added thickness mostly repeats.", "note": "This is one small glass. Its step scatters from glass to glass by 0.6 to 1.2 V, depending on the layer, so only the mean of many is a prediction. A state's shares are as the DFT code divides it among the atoms, and another division would give other shares.", "zero_of_the_shifts": "The blank only adds HfO₂ to HfO₂, which should shift nothing, yet its vacuum step lies 0.26 ± 0.05 V from that of the stack with no layer, for an unknown cause. So the zero of these shifts is unsure by about that much, and those from the blank were mostly more negative than the measured ones.", "threshold_shift_of_all_cells_V": {"mean": -1.153, "standard_error": 0.085, "cells": 126, "mean_from_the_stack_with_no_layer": -0.885}, "r2SCAN": {"vacuum_step_hafnia_less_silica_eV": -1.258, "slab_gap_eV": 4.148, "highest_filled_state_shares": {"Si": 0.0, "O": 0.93, "Hf": 0.02, "La": 0.05, "Rb": 0.0}, "lowest_empty_state_shares": {"Si": 0.02, "O": 0.48, "Hf": 0.39, "La": 0.09, "Rb": 0.02}, "threshold_shift_V": -0.659, "largest_force_left_eV_per_angstrom": 0.143, "dopants": {"La": {"effective_coordination_number": 5.09, "oxygen_bond_angstrom": 2.397, "share_of_its_oxygens_on_Si": 0.43, "share_of_its_oxygens_on_Hf": 0.52}, "Rb": {"effective_coordination_number": 5.44, "oxygen_bond_angstrom": 2.892, "share_of_its_oxygens_on_Si": 0.42, "share_of_its_oxygens_on_Hf": 0.58}}, "Si_O_Si_bridges": 42, "oxygens_on_one_Si": 12, "O_O_bonds": 0}, "structure_from_the_learned_potentials": {"cell_angstrom": [10.5, 10.5, 29.0], "elements": "Si Si O O Si O Si O O O O O Si O O O Si O O O O Si O O Si O O O O O Si O O O O O O Si O O Si O O O Si O O O O O O Si O Si O O O Si O Si Si O Si Si Si Si Si O Si O Si O O O O Hf O Hf O O Hf O O Hf Hf Hf O Hf Hf O Hf O O O O O O O O Hf Hf O O O Hf Hf O Hf O O O O O Hf O O Hf Hf O O O Hf O O O O O Hf O O O Hf Hf O O O O Hf Hf Hf O O O O La La La Rb O O La O La Rb O O La O O O O O", "tags": "111011001010100101001111001110011000111011100111001000000111101000000110222122221111121121111222212122212212221121122211112111211122212211212121111111111111111111", "positions_angstrom": [[10.447, 9.63, 9.724], [8.256, 5.777, 12.855], [7.165, 5.638, 14.01], [8.092, 8.083, 7.519], [0.036, 2.079, 8.683], [5.486, 8.03, 12.177], [3.524, 4.917, 7.545], [3.116, 3.634, 6.6], [1.547, 9.295, 9.534], [4.098, 6.416, 5.053], [4.133, 3.248, 11.101], [0.769, 2.7, 5.624], [0.41, 0.41, 19.249], [2.774, 8.664, 6.023], [2.64, 6.227, 7.186], [7.529, 1.418, 9.601], [5.498, 5.743, 5.685], [10.448, 2.602, 10.188], [1.29, 6.825, 5.097], [4.812, 10.078, 5.617], [4.023, 8.552, 10.034], [4.389, 4.672, 10.311], [8.005, 5.102, 11.336], [3.303, 0.668, 10.432], [6.309, 0.128, 5.811], [5.06, 5.32, 7.192], [6.815, 7.153, 10.137], [4.108, 6.028, 11.188], [3.355, 4.637, 9.104], [6.863, 2.955, 7.254], [2.055, 2.389, 6.58], [5.119, 2.007, 8.984], [10.246, 10.16, 11.235], [10.346, 6.828, 7.438], [1.585, 2.335, 8.138], [8.13, 5.674, 8.532], [3.842, 5.663, 18.13], [7.252, 0.816, 11.108], [5.675, 1.154, 11.447], [6.619, 6.899, 5.629], [1.986, 7.745, 13.555], [10.191, 0.425, 8.682], [8.153, 7.416, 12.351], [3.594, 10.123, 8.052], [2.75, 7.057, 5.792], [9.648, 5.239, 13.476], [5.941, 4.683, 9.836], [7.331, 9.637, 11.184], [6.418, 1.572, 5.052], [9.166, 7.465, 5.197], [8.205, 1.321, 12.281], [3.431, 10.082, 6.446], [10.021, 4.987, 5.687], [7.791, 7.989, 5.912], [2.642, 0.963, 6.082], [6.151, 4.342, 5.078], [6.517, 0.387, 7.396], [4.084, 7.666, 11.378], [9.616, 8.161, 9.502], [3.066, 9.789, 9.523], [4.517, 1.76, 10.468], [9.66, 3.036, 7.607], [7.27, 5.586, 9.956], [9.029, 7.041, 8.358], [10.364, 6.546, 5.827], [6.956, 3.012, 5.621], [6.589, 1.735, 8.282], [8.534, 3.008, 5.225], [9.867, 3.431, 6.032], [5.008, 3.686, 16.47], [6.954, 8.084, 11.442], [7.341, 9.453, 5.359], [5.946, 7.396, 23.942], [8.338, 9.145, 21.935], [3.138, 0.396, 23.889], [5.449, 4.157, 18.361], [5.616, 2.146, 22.131], [9.755, 0.392, 22.42], [5.945, 0.397, 23.942], [3.088, 9.147, 21.933], [0.868, 4.847, 14.554], [9.547, 0.441, 20.148], [0.906, 1.836, 18.592], [2.686, 2.218, 19.858], [10.427, 3.751, 18.333], [7.089, 9.145, 23.519], [1.762, 6.194, 13.349], [7.853, 2.231, 19.77], [4.504, 7.396, 22.415], [9.658, 5.685, 18.292], [3.038, 9.054, 19.828], [0.53, 3.941, 16.402], [1.728, 7.39, 19.499], [5.616, 5.645, 22.13], [3.088, 2.147, 21.933], [0.696, 0.393, 23.945], [3.088, 5.649, 21.933], [6.959, 0.12, 19.524], [8.386, 3.897, 23.894], [8.058, 5.639, 19.762], [1.841, 5.643, 23.52], [5.945, 3.897, 23.944], [0.366, 9.145, 22.132], [3.819, 9.378, 18.061], [7.09, 5.645, 23.52], [1.841, 2.144, 23.52], [8.882, 2.518, 18.123], [7.09, 2.145, 23.521], [0.696, 3.894, 23.948], [3.136, 3.896, 23.888], [6.93, 7.308, 20.009], [4.126, 7.401, 20.351], [8.337, 2.147, 21.936], [3.215, 6.795, 16.521], [1.683, 4.083, 19.461], [3.137, 7.396, 23.891], [9.753, 7.394, 22.42], [4.504, 3.897, 22.416], [6.89, 4.028, 20.083], [9.449, 3.867, 20.265], [6.926, 5.436, 17.963], [2.912, 5.728, 19.889], [0.365, 5.644, 22.133], [2.882, 8.23, 12.272], [1.5, 3.246, 13.76], [9.571, 7.498, 20.279], [0.365, 2.144, 22.135], [5.246, 0.49, 18.384], [4.134, 3.902, 20.187], [4.225, 0.376, 20.293], [0.697, 7.394, 23.945], [1.842, 9.143, 23.519], [9.753, 3.894, 22.421], [1.717, 0.245, 20.212], [8.386, 7.396, 23.895], [8.387, 0.394, 23.893], [5.102, 7.373, 16.049], [7.98, 8.889, 19.813], [4.505, 0.397, 22.417], [10.492, 7.567, 18.355], [5.616, 9.147, 22.129], [0.473, 9.694, 18.19], [8.337, 5.648, 21.935], [0.641, 8.575, 13.818], [1.278, 9.947, 15.747], [0.111, 1.938, 12.299], [9.053, 9.591, 13.357], [4.702, 4.67, 13.695], [10.306, 0.662, 14.4], [6.227, 2.285, 18.502], [7.303, 6.972, 16.132], [7.334, 8.851, 14.759], [5.046, 9.526, 14.933], [7.61, 2.312, 15.751], [3.11, 0.624, 15.245], [5.873, 0.214, 16.559], [2.983, 2.767, 16.094], [3.661, 1.922, 18.198], [2.928, 8.153, 14.85], [2.73, 5.214, 15.536], [8.622, 8.317, 17.941], [1.246, 7.407, 16.78]]}, "structure_after_r2SCAN": {"cell_angstrom": [10.5, 10.5, 29.0], "elements": "Si Si O O Si O Si O O O O O Si O O O Si O O O O Si O O Si O O O O O Si O O O O O O Si O O Si O O O Si O O O O O O Si O Si O O O Si O Si Si O Si Si Si Si Si O Si O Si O O O O Hf O Hf O O Hf O O Hf Hf Hf O Hf Hf O Hf O O O O O O O O Hf Hf O O O Hf Hf O Hf O O O O O Hf O O Hf Hf O O O Hf O O O O O Hf O O O Hf Hf O O O O Hf Hf Hf O O O O La La La Rb O O La O La Rb O O La O O O O O", "tags": "111011001010100101001111001110011000111011100111001000000111101000000110222122221111121121111222212122212212221121122211112111211122212211212121111111111111111111", "positions_angstrom": [[10.406, 9.639, 9.689], [8.15, 5.769, 12.74], [6.953, 5.55, 13.759], [8.092, 8.083, 7.519], [0.033, 2.071, 8.674], [5.411, 8.043, 12.09], [3.524, 4.917, 7.545], [3.116, 3.634, 6.6], [1.504, 9.291, 9.5], [4.098, 6.416, 5.053], [4.088, 3.211, 11.071], [0.769, 2.7, 5.624], [0.083, 0.062, 19.012], [2.774, 8.664, 6.023], [2.64, 6.227, 7.186], [7.523, 1.429, 9.594], [5.498, 5.743, 5.685], [10.438, 2.587, 10.174], [1.29, 6.825, 5.097], [4.812, 10.078, 5.617], [3.952, 8.489, 9.952], [4.358, 4.632, 10.288], [8.012, 5.077, 11.237], [3.284, 0.625, 10.417], [6.309, 0.128, 5.811], [5.06, 5.32, 7.192], [6.713, 7.119, 10.066], [4.068, 5.994, 11.15], [3.315, 4.613, 9.089], [6.863, 2.955, 7.254], [2.055, 2.389, 6.58], [5.104, 1.987, 8.96], [10.174, 10.174, 11.185], [10.346, 6.828, 7.438], [1.585, 2.335, 8.138], [8.13, 5.674, 8.532], [3.678, 5.4, 17.894], [7.208, 0.797, 11.075], [5.638, 1.129, 11.416], [6.619, 6.899, 5.629], [1.833, 7.668, 13.402], [10.173, 0.424, 8.628], [8.071, 7.393, 12.238], [3.594, 10.123, 8.052], [2.75, 7.057, 5.792], [9.5, 5.371, 13.504], [5.905, 4.637, 9.8], [7.269, 9.62, 11.085], [6.418, 1.572, 5.052], [9.166, 7.465, 5.197], [8.133, 1.28, 12.278], [3.431, 10.082, 6.446], [10.021, 4.987, 5.687], [7.791, 7.989, 5.912], [2.642, 0.963, 6.082], [6.151, 4.342, 5.078], [6.517, 0.387, 7.396], [4.02, 7.624, 11.302], [9.595, 8.157, 9.492], [3.025, 9.764, 9.498], [4.484, 1.731, 10.435], [9.66, 3.036, 7.607], [7.22, 5.564, 9.902], [9.029, 7.041, 8.358], [10.364, 6.546, 5.827], [6.956, 3.012, 5.621], [6.589, 1.735, 8.282], [8.534, 3.008, 5.225], [9.867, 3.431, 6.032], [4.767, 3.353, 16.176], [6.877, 8.074, 11.351], [7.341, 9.453, 5.359], [5.56, 7.038, 23.602], [7.953, 8.787, 21.595], [2.753, 0.037, 23.55], [5.178, 3.905, 18.024], [5.231, 1.788, 21.791], [9.37, 0.034, 22.08], [5.56, 0.038, 23.603], [2.703, 8.789, 21.593], [0.738, 4.936, 14.542], [9.177, 0.062, 19.821], [0.507, 1.454, 18.266], [2.313, 1.898, 19.512], [10.067, 3.4, 18.02], [6.704, 8.787, 23.18], [1.659, 6.122, 13.161], [7.487, 1.903, 19.437], [4.118, 7.038, 22.076], [9.306, 5.336, 17.969], [2.557, 8.695, 19.487], [0.318, 3.728, 16.205], [1.387, 6.913, 19.07], [5.231, 5.287, 21.79], [2.702, 1.789, 21.593], [0.311, 0.034, 23.606], [2.702, 5.291, 21.594], [6.619, -0.196, 19.23], [8.001, 3.539, 23.554], [7.731, 5.337, 19.422], [1.456, 5.285, 23.181], [5.56, 3.539, 23.604], [-0.019, 8.786, 21.793], [3.244, 8.767, 17.618], [6.705, 5.287, 23.181], [1.456, 1.785, 23.181], [8.49, 2.196, 17.78], [6.705, 1.787, 23.181], [0.31, 3.536, 23.609], [2.751, 3.537, 23.549], [6.585, 7.011, 19.616], [3.701, 7.093, 20.028], [7.952, 1.789, 21.596], [3.042, 6.801, 16.46], [1.34, 3.721, 19.11], [2.752, 7.038, 23.552], [9.368, 7.035, 22.081], [4.119, 3.539, 22.076], [6.549, 3.724, 19.732], [9.095, 3.512, 19.941], [6.658, 5.152, 17.608], [2.603, 5.34, 19.556], [-0.02, 5.286, 21.794], [2.847, 8.214, 12.224], [1.342, 3.31, 13.679], [9.211, 7.137, 19.942], [-0.02, 1.786, 21.796], [4.902, 0.191, 18.105], [3.777, 3.523, 19.854], [3.856, -0.115, 19.911], [0.312, 7.035, 23.606], [1.457, 8.784, 23.18], [9.368, 3.535, 22.082], [1.352, -0.011, 20.021], [8.001, 7.038, 23.555], [8.002, 0.036, 23.553], [4.86, 7.152, 15.727], [7.662, 8.577, 19.478], [4.12, 0.039, 22.078], [10.171, 7.18, 17.974], [5.231, 8.788, 21.79], [0.322, 9.266, 18.072], [7.952, 5.29, 21.596], [0.493, 8.51, 13.621], [1.144, 9.794, 15.637], [0.063, 1.904, 12.295], [8.932, 9.537, 13.278], [4.47, 4.679, 13.65], [10.192, 0.577, 14.393], [5.808, 1.945, 18.25], [7.061, 6.818, 15.85], [7.118, 8.759, 14.5], [4.794, 9.337, 14.519], [7.255, 1.95, 15.404], [2.907, 0.467, 14.887], [5.53, -0.213, 16.336], [2.675, 2.6, 15.755], [3.228, 1.475, 17.849], [2.692, 8.057, 14.756], [2.556, 5.151, 15.471], [8.367, 8.084, 17.602], [0.793, 7.04, 16.334]]}, "run_times": ["melt and quench of 2 cells with the learned potential PET-MAD, 64 runs (162 atoms): 1,971 to 5,144 s each on 4 vCPUs (AMD EPYC, Intel Xeon).", "r²SCAN relaxation, 126 runs (162 atoms): 99 to 1,410 s each on 16 vCPUs (AMD EPYC, Intel Xeon).", "HSE06 single point, 4 runs (162 atoms): 381 to 1,614 s each on 16 vCPUs (AMD EPYC, Intel Xeon)."]}